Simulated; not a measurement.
{"material": "amorphous SiO₂/largely crystalline HfO₂ with an oxide layer of 50% Nd and 50% Sc", "family": "dipole layers between amorphous silica and largely crystalline hafnia", "design": {"dopant": "Sc", "codopant": "Nd", "share": 50}, "added_cations_1e14_per_cm2": {"Nd": 3.63, "Sc": 3.63}, "method": "Learned potentials made this structure. NEP89 quenched the two films, and PET-MAD relaxed them, and then, with every mass set to 25 u, melted the middle of the stack at 5000 K, held it at 3200 K for 4.5 ps, cooled it to 1400 K in 9 ps and then to 100 K, and relaxed it. r²SCAN in our DFT code at 500 eV (PAW, Γ point, dipole correction) then relaxed it for up to 12 steps, towards 0.12 eV/Å. Atoms tagged 0 stayed where the potentials put them, and those tagged 2 moved as one body. The undoped stacks' and crystalline oxides' values were calculated beforehand in our DFT code, with the same PAW files. A threshold shift is the vacuum step of a blank, which is the same stack with a layer of HfO₂, less this stack's. The learned potential is poor for open 4f shells, so it melted La in place of Nd, and only the DFT relaxation tells the two apart. There Nd is trivalent, with its 4f electrons held in the core, so their levels are left out of the gap.", "check_against_measurements": "This method missed its check: for six elements, differences between mean shifts were 0.32 V off, where 0.25 was allowed and predicting no change gives 0.44. That supports a large change's direction, and not its size. The other quantities are unchecked. No measured shift was compared for Nd. Measured with Sc alone, in other stacks: −0.05 V for a whole film of its oxide, with fixed charge taken out (Adachi et al., ECS Transactions 11(4), 157, 2007).", "limits": "There is no silicon channel, gate metal or fixed charge, and the layer was put at the interface by hand. The potentials have no explicit long-range electrostatics. PET-MAD's energies favour large dipoles more than r²SCAN's do, so it probably exaggerates differences between layers. The slab's free faces can set its gap. The melt's height is fixed by an assumed volume for each oxide, which the added thickness mostly repeats.", "note": "This is one small glass. Its step scatters from glass to glass by 0.6 to 1.2 V, depending on the layer, so only the mean of many is a prediction. A state's shares are as our DFT code divides it among the atoms, and another division would give other shares.", "caution": "Some of these results are doubtful; see the notes after them.", "zero_of_the_shifts": "The blank only adds HfO₂ to HfO₂, which should shift nothing, yet its vacuum step lies 0.26 ± 0.05 V from that of the stack with no layer, for an unknown cause. So the zero of these shifts is unsure by about that much, and those from the blank were mostly more negative than the measured ones.", "threshold_shift_of_all_cells_V": {"mean": -0.433, "standard_error": 0.063, "cells": 128, "mean_from_the_stack_with_no_layer": -0.168}, "r2SCAN": {"vacuum_step_hafnia_less_silica_eV": -1.558, "slab_gap_eV": 4.26, "highest_filled_state_shares": {"O": 0.94, "Si": 0.0, "Hf": 0.04, "Nd": 0.01, "Sc": 0.0}, "lowest_empty_state_shares": {"O": 0.4, "Si": 0.0, "Hf": 0.59, "Nd": 0.0, "Sc": 0.01}, "threshold_shift_V": 0.791, "largest_force_left_eV_per_angstrom": 0.038, "dopants": {"Nd": {"effective_coordination_number": 5.32, "oxygen_bond_angstrom": 2.371, "share_of_its_oxygens_on_Si": 0.2, "share_of_its_oxygens_on_Hf": 0.9}, "Sc": {"effective_coordination_number": 5.33, "oxygen_bond_angstrom": 2.086, "share_of_its_oxygens_on_Si": 0.29, "share_of_its_oxygens_on_Hf": 0.82}}, "Si_O_Si_bridges": 43, "oxygens_on_one_Si": 10, "O_O_bonds": 0}, "structure_from_the_learned_potentials": {"cell_angstrom": [10.5, 10.5, 29.0], "elements": "O Si Si O O Si Si O O Si O O O O O O Si Si O O O O O Si O O O O O Si O O Si Si Si O O O O O Si O Si O O Si O Si O O O O O O Si Si Si O Si O Si O O O O O Si Si Si O O O O O Hf O O O O O Hf O Hf O Hf O O O O Hf O O O O O Hf O Hf Hf O Hf O O Hf Hf O O O O Hf O O Hf O O Hf Hf O Hf Hf O Hf Hf O O O Hf O O O O Hf O Hf O O Hf Hf O O O O O O O O Nd O O O O O Nd O Sc O O O Sc Sc O Nd Nd Sc", "tags": "10001001011011011111001100001111101001110010110010011001110010110010011122221221212122121122222112222121121211221221121211111121211221122211111111111111111111111111", "positions_angstrom": [[1.675, 2.501, 10.768], [0.858, 0.258, 6.524], [0.683, 7.931, 6.176], [0.767, 7.976, 7.806], [8.268, 2.722, 13.589], [5.648, 7.048, 6.431], [1.409, 3.101, 6.589], [5.038, 9.452, 13.939], [6.904, 7.275, 5.378], [3.776, 8.474, 13.759], [1.656, 4.294, 12.773], [8.52, 2.298, 8.052], [4.846, 2.435, 11.734], [5.45, 0.042, 11.345], [2.857, 6.079, 7.896], [0.488, 8.436, 11.978], [1.336, 4.809, 14.314], [5.053, 1.469, 10.494], [9.041, 7.133, 11.246], [2.077, 9.002, 9.99], [10.346, 3.455, 6.331], [1.143, 9.414, 5.642], [2.263, 1.779, 13.383], [9.488, 8.66, 11.147], [4.306, 6.373, 5.775], [8.108, 4.556, 6.83], [7.948, 8.412, 7.463], [8.141, 2.042, 5.578], [8.116, 9.495, 11.545], [7.549, 2.528, 9.346], [9.134, 4.58, 11.643], [1.988, 6.504, 10.477], [5.454, 6.444, 11.27], [8.178, 8.204, 5.842], [6.52, 9.323, 11.07], [1.36, 10.481, 8.047], [1.685, 6.778, 5.648], [3.746, 1.622, 9.486], [6.515, 9.212, 9.465], [0.838, 6.32, 14.296], [8.206, 0.493, 6.132], [6.148, 6.028, 7.579], [8.922, 3.03, 12.138], [6.993, 0.261, 7.227], [2.808, 4.589, 15.133], [1.944, 7.961, 11.221], [1.627, 2.932, 8.176], [8.802, 3.104, 6.655], [9.996, 9.263, 9.731], [5.395, 8.51, 7.16], [6.852, 3.969, 9.081], [8.327, 2.36, 10.774], [4.548, 6.535, 9.923], [9.749, 0.4, 6.646], [2.838, 5.842, 6.302], [2.604, 2.796, 9.486], [8.408, 5.75, 10.765], [6.851, 5.665, 11.107], [6.639, 9.308, 7.895], [1.596, 1.596, 5.956], [1.494, 2.729, 12.344], [2.412, 4.269, 6.016], [5.916, 7.958, 11.691], [6.306, 1.527, 9.467], [9.667, 7.594, 5.653], [8.064, 9.692, 5.137], [3.142, 5.844, 9.483], [0.899, 9.18, 8.897], [7.376, 5.182, 8.147], [8.521, 5.821, 9.129], [10.387, 2.312, 12.528], [3.268, 4.256, 9.699], [4.409, 6.653, 22.051], [4.079, 8.402, 23.862], [2.931, 10.153, 23.436], [6.888, 4.903, 23.816], [5.98, 4.866, 20.066], [9.332, 8.406, 23.859], [6.931, 10.156, 21.857], [0.56, 3.541, 15.037], [0.267, 1.403, 22.33], [3.116, 3.174, 17.968], [5.524, 4.902, 22.338], [8.219, 8.987, 19.019], [2.934, 3.152, 23.434], [1.636, 4.908, 23.812], [1.075, 1.028, 15.982], [6.937, 6.647, 21.855], [5.785, 2.935, 17.989], [9.413, 8.574, 17.382], [4.407, 3.153, 22.043], [4.405, 10.156, 22.052], [9.658, 6.656, 22.047], [1.634, 1.403, 23.802], [9.332, 4.908, 23.863], [1.444, 10.289, 19.726], [10.443, 10.289, 18.248], [8.187, 6.653, 23.439], [5.522, 1.405, 22.341], [9.33, 1.399, 23.858], [8.185, 3.154, 23.445], [0.778, 8.391, 20.168], [1.681, 3.157, 21.85], [1.822, 3.227, 19.702], [9.665, 1.626, 18.193], [6.937, 3.154, 21.858], [5.642, 10.375, 18.218], [9.657, 3.157, 22.054], [5.87, 7.076, 17.821], [10.13, 1.449, 14.64], [9.651, 10.153, 22.041], [6.89, 8.403, 23.808], [10.085, 4.955, 17.755], [1.681, 10.15, 21.849], [1.686, 6.653, 21.85], [6.916, 3.095, 19.659], [6.889, 10.24, 19.754], [4.076, 1.408, 23.862], [5.926, 7.718, 15.902], [2.934, 6.652, 23.437], [8.513, 3.815, 18.614], [4.316, 1.445, 18.3], [1.613, 6.497, 19.695], [6.021, 5.689, 15.515], [0.36, 1.519, 20.148], [2.443, 9.166, 14.425], [0.272, 4.907, 22.335], [9.536, 6.823, 18.356], [1.638, 8.405, 23.806], [5.346, 3.257, 14.582], [0.341, 4.839, 20.16], [8.185, 10.152, 23.438], [6.888, 1.407, 23.817], [4.58, 5.056, 14.233], [5.801, 8.503, 20.223], [4.078, 4.899, 23.857], [0.271, 8.407, 22.331], [5.52, 8.404, 22.338], [7.834, 8.378, 16.179], [5.66, 1.488, 20.224], [2.889, 1.444, 19.8], [8.128, 1.35, 19.421], [9.028, 5.048, 16.169], [1.485, 5.657, 17.845], [4.675, 5.576, 12.358], [8.916, 1.678, 16.305], [4.265, 5.202, 18.224], [4.267, 7.116, 14.49], [2.86, 9.915, 18.367], [4.289, 8.713, 16.518], [0.623, 8.589, 16.307], [0.586, 3.048, 17.932], [7.466, 6.777, 19.589], [10.01, 10.108, 14.12], [4.523, 8.61, 18.498], [3.362, 7.193, 19.138], [2.954, 4.823, 20.053], [3.645, 1.192, 16.34], [2.129, 2.713, 16.239], [0.559, 8.365, 14.331], [3.148, 8.124, 12.265], [4.55, 1.27, 13.68], [7.401, 3.601, 15.796], [2.431, 9.901, 16.352]]}, "structure_after_r2SCAN": {"cell_angstrom": [10.5, 10.5, 29.0], "elements": "O Si Si O O Si Si O O Si O O O O O O Si Si O O O O O Si O O O O O Si O O Si Si Si O O O O O Si O Si O O Si O Si O O O O O O Si Si Si O Si O Si O O O O O Si Si Si O O O O O Hf O O O O O Hf O Hf O Hf O O O O Hf O O O O O Hf O Hf Hf O Hf O O Hf Hf O O O O Hf O O Hf O O Hf Hf O Hf Hf O Hf Hf O O O Hf O O O O Hf O Hf O O Hf Hf O O O O O O O O Nd O O O O O Nd O Sc O O O Sc Sc O Nd Nd Sc", "tags": "10001001011011011111001100001111101001110010110010011001110010110010011122221221212122121122222112222121121211221221121211111121211221122211111111111111111111111111", "positions_angstrom": [[1.502, 2.651, 10.771], [0.858, 0.258, 6.524], [0.683, 7.931, 6.176], [0.767, 7.976, 7.806], [7.996, 2.882, 13.514], [5.648, 7.048, 6.431], [1.409, 3.101, 6.589], [4.645, 9.722, 14.02], [6.904, 7.275, 5.378], [3.348, 8.78, 13.804], [1.292, 4.585, 12.652], [8.52, 2.298, 8.052], [4.937, 2.562, 11.733], [5.378, 0.123, 11.326], [2.857, 6.079, 7.896], [0.331, 8.588, 11.947], [0.907, 5.14, 14.163], [5.027, 1.557, 10.512], [8.903, 7.241, 11.215], [2.036, 9.068, 10.016], [10.346, 3.455, 6.331], [1.143, 9.414, 5.642], [2.233, 2.206, 13.36], [9.383, 8.757, 11.069], [4.306, 6.373, 5.775], [8.108, 4.556, 6.83], [7.948, 8.412, 7.463], [8.141, 2.042, 5.578], [8.048, 9.625, 11.484], [7.514, 2.519, 9.32], [8.962, 4.672, 11.609], [1.862, 6.6, 10.478], [5.351, 6.604, 11.297], [8.178, 8.204, 5.842], [6.45, 9.425, 11.054], [1.36, 10.481, 8.047], [1.685, 6.778, 5.648], [3.662, 1.717, 9.597], [6.467, 9.223, 9.459], [0.434, 6.657, 14.151], [8.206, 0.493, 6.132], [6.148, 6.028, 7.579], [8.743, 3.136, 12.098], [6.993, 0.261, 7.227], [2.359, 4.93, 15.027], [1.789, 8.052, 11.244], [1.627, 2.932, 8.176], [8.802, 3.104, 6.655], [9.945, 9.284, 9.648], [5.395, 8.51, 7.16], [6.852, 3.969, 9.081], [8.268, 2.366, 10.754], [4.42, 6.672, 9.967], [9.749, 0.4, 6.646], [2.838, 5.842, 6.302], [2.52, 2.884, 9.542], [8.278, 5.856, 10.737], [6.707, 5.789, 11.027], [6.639, 9.308, 7.895], [1.596, 1.596, 5.956], [1.287, 2.982, 12.33], [2.412, 4.269, 6.016], [5.85, 8.094, 11.742], [6.237, 1.555, 9.425], [9.667, 7.594, 5.653], [8.064, 9.692, 5.137], [3.046, 5.933, 9.511], [0.899, 9.18, 8.897], [7.376, 5.182, 8.147], [8.484, 5.873, 9.117], [10.212, 2.459, 12.555], [3.172, 4.35, 9.773], [3.762, 7.289, 21.926], [3.432, 9.038, 23.737], [2.283, 10.789, 23.311], [6.24, 5.539, 23.69], [5.387, 5.492, 19.905], [8.685, 9.042, 23.734], [6.283, 10.792, 21.731], [0.098, 3.898, 14.874], [-0.381, 2.039, 22.204], [2.56, 3.762, 17.847], [4.876, 5.538, 22.212], [7.626, 9.603, 18.923], [2.286, 3.789, 23.308], [0.988, 5.544, 23.687], [0.6, 1.45, 15.855], [6.289, 7.283, 21.729], [5.234, 3.524, 17.849], [8.844, 9.141, 17.31], [3.759, 3.789, 21.918], [3.758, 10.792, 21.926], [9.01, 7.293, 21.921], [0.987, 2.039, 23.677], [8.684, 5.544, 23.737], [0.834, 10.889, 19.59], [9.849, 10.893, 18.141], [7.539, 7.289, 23.314], [4.874, 2.041, 22.216], [8.682, 2.035, 23.732], [7.538, 3.79, 23.319], [0.164, 8.998, 20.032], [1.034, 3.793, 21.724], [1.232, 3.833, 19.57], [9.06, 2.241, 18.175], [6.289, 3.79, 21.733], [5.067, 10.966, 18.102], [9.01, 3.793, 21.929], [5.29, 7.638, 17.79], [9.563, 1.755, 14.613], [9.004, 10.789, 21.916], [6.243, 9.039, 23.683], [9.527, 5.539, 17.634], [1.034, 10.786, 21.724], [1.038, 7.289, 21.724], [6.31, 3.699, 19.532], [6.294, 10.853, 19.64], [3.428, 2.044, 23.736], [5.39, 8.188, 15.842], [2.286, 7.288, 23.312], [7.904, 4.31, 18.366], [3.734, 2.033, 18.208], [1.029, 7.103, 19.578], [5.53, 6.071, 15.659], [-0.253, 2.141, 20.035], [1.976, 9.489, 14.343], [-0.375, 5.543, 22.21], [8.851, 7.37, 18.253], [0.991, 9.041, 23.681], [5.046, 3.608, 14.603], [-0.274, 5.446, 20.028], [7.537, 10.788, 23.313], [6.24, 2.043, 23.692], [4.208, 5.382, 14.3], [5.194, 9.13, 20.118], [3.43, 5.535, 23.731], [-0.377, 9.043, 22.206], [4.872, 9.04, 22.212], [7.279, 8.898, 16.107], [5.026, 2.124, 20.088], [2.267, 2.042, 19.682], [7.528, 1.968, 19.422], [8.596, 5.546, 15.982], [0.904, 6.257, 17.738], [4.576, 5.827, 12.455], [8.347, 2.109, 16.275], [3.7, 5.785, 18.171], [3.771, 7.419, 14.575], [2.286, 10.484, 18.28], [3.729, 9.204, 16.447], [0.096, 9.027, 16.288], [0.008, 3.614, 17.809], [6.821, 7.437, 19.489], [9.509, 10.407, 14.091], [3.938, 9.189, 18.411], [2.782, 7.766, 19.041], [2.352, 5.424, 19.968], [3.148, 1.679, 16.265], [1.634, 3.154, 16.099], [0.089, 8.682, 14.322], [2.958, 8.292, 12.296], [4.387, 1.614, 13.694], [6.951, 4.062, 15.875], [1.93, 10.374, 16.245]]}, "notes_on_the_results": {"known_limit": "Where our DFT code holds a lanthanide's 4f shell in the core, it uses pslibrary's PAW files with an added f projector. That projector was set by agreement with VASP, so a repeat in VASP isn't wholly independent. "}, "run_times": ["melt and quench of 2 cells with the learned potential PET-MAD, 64 runs (164 atoms): 2,202 to 6,378 s each on 4 vCPUs (AMD EPYC, Intel Xeon).", "r²SCAN relaxation in our DFT code, 128 runs (164 atoms): 132 to 704 s each on 16 vCPUs (AMD EPYC, Intel Xeon).", "HSE06 single point in our DFT code, 4 runs (164 atoms): 435 to 778 s each on 16 vCPUs (AMD EPYC)."]}